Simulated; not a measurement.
{"formula": "Na3ScF6", "space_group": "P2_1/c", "property": "spin–orbit splittings at the band edges", "method": {"name": "r²SCAN with spin–orbit coupling", "program": "dft", "known_error": "In our tests on 11 semiconductors with no atom heavier than tellurium, r²SCAN's split-off energies were typically 5% under the measured ones (in Carrier and Wei, arXiv:cond-mat/0403409), while its gaps are usually too narrow, and its spin splittings have had only one test against measurement (Sakano et al., arXiv:1205.3005)."}, "notes": ["The bands, and so the gap, were made self-consistent with spin–orbit coupling, with no atom moved.", "The crystal has an inversion, which with time reversal keeps every level twofold, so no band's spins are split.", "Coordinates of k are in the reciprocal axes of the conventional cell.", "The remaining notes are on the crystal's structure and ground state.", "The gap of a halide in r²SCAN is typically 25 to 35% too narrow, by our tests."], "values": {"r²SCAN_gap_without_the_coupling_eV": 7.95, "r²SCAN_gap_with_the_coupling_eV": 7.95, "valence_top_at": "near k = (0, 0.25, 0.25)", "conduction_bottom_at": "Γ", "valence_spin_splitting_meV": 0, "valence_spin_splitting_coefficient_α_eV_Å": 0, "conduction_spin_splitting_meV": 0, "conduction_spin_splitting_coefficient_α_eV_Å": 0}, "structure": {"cell": {"a": 5.536, "b": 5.792, "c": 9.666, "beta": 123.73}, "sites": [["Na", "2a", 0, 0, 0], ["Na", "4e", 0.221, 0.0596, 0.7399], ["Sc", "2d", 0.5, 0, 0.5], ["F", "4e", 0.1474, 0.1792, 0.4455], ["F", "4e", 0.2483, 0.7137, 0.4198], ["F", "4e", 0.3966, 0.0682, 0.2681]], "relaxed_in": "r²SCAN", "starting_structure": "a measured one from the Crystallography Open Database"}, "ground_state": {"method": "r²SCAN", "program": "dft", "energy_above_hull_meV_per_atom": 0, "magnetic_order": "none"}, "notes_on_the_results": {"notes": ["Without the coupling, neither edge is a threefold level that lies clear of the other bands, so no split-off energy is given."]}, "run_times": {"this_property": ["r²SCAN+SOC single point with band energies (20 atoms, 36 k-points, with a search for the band edges over many further k-points): 15 s on 16 vCPUs (AMD EPYC)."]}}